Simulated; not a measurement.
{"series": "The ions of MClBr4, in the gas", "what_changes": "the central atom, M", "about": "These values are gathered from the members' own records, and the series may have further members that aren't given here. A pair of members is compared in the methods that have both. The methods disagree on it if two put it in opposite orders, each by more than any stated margin, and it's otherwise too close to tell if one is within that margin. Signs are counted likewise. A percentage is null where the mean size is within the margin. Agreement between methods doesn't show that they're right.", "quantities": [{"quantity": "the vertical ionisation energy, in eV", "methods_and_checks": ["Single points in PySCF, in a triple-zeta basis with diffuse functions (quadruple zeta for CCSD(T)), on ωB97X-D3(BJ) structures, with a shared spin–orbit shift and, unless the value is vertical, zero-point energy. A member may never have been made. The check that follows covers only the members that are marked as within it. On 24 measured vertical ionisation energies of transition metals' compounds (d⁰ and d¹⁰ halides and oxides, metallocenes and two carbonyls), ωB97M-V is off by a mean of 0.22 eV (2.3%), which passes the limit of 5% that was set beforehand, as do its trends."], "members": [{"member": "TaClBr4", "ωB97M-V": 10.23, "PBE0-D3(BJ)": 9.91, "r²SCAN-D4": 9.68, "B2GP-PLYP-D3(BJ)": 10.12, "CCSD(T)": 10.19}, {"member": "MoClBr4", "note": "ωB97M-V is 0.43 eV from CCSD(T) for this value, so the main value is unsure.", "ωB97M-V": 9.27, "PBE0-D3(BJ)": 8.9, "r²SCAN-D4": 8.56, "B2GP-PLYP-D3(BJ)": 8.47, "CCSD(T)": 8.84}, {"member": "WClBr4", "note": "ωB97M-V is 0.38 eV from CCSD(T) for this value, so the main value is unsure.", "ωB97M-V": 8.74, "PBE0-D3(BJ)": 8.37, "r²SCAN-D4": 8.11, "B2GP-PLYP-D3(BJ)": 8.09, "CCSD(T)": 8.36}], "agreement": {"margin": 0.05, "all methods": {"on_each_member's_sign": {"agree": 3, "disagree": 0}, "on_each_pair's_order": {"agree": 3, "disagree": 0}}, "PBE0-D3(BJ) against ωB97M-V": {"on_each_member's_sign": {"agree": 3, "disagree": 0}, "on_each_pair's_order": {"agree": 3, "disagree": 0}, "mean_difference": -0.353, "mean_absolute_difference_as_percent_of_the_mean_size": 3.8, "mean_absolute_difference_in_changes_between_members_as_percent_of_their_mean_size": 3.4}, "r²SCAN-D4 against ωB97M-V": {"on_each_member's_sign": {"agree": 3, "disagree": 0}, "on_each_pair's_order": {"agree": 3, "disagree": 0}, "mean_difference": -0.63, "mean_absolute_difference_as_percent_of_the_mean_size": 6.7, "mean_absolute_difference_in_changes_between_members_as_percent_of_their_mean_size": 10.7}, "B2GP-PLYP-D3(BJ) against ωB97M-V": {"on_each_member's_sign": {"agree": 3, "disagree": 0}, "on_each_pair's_order": {"agree": 3, "disagree": 0}, "mean_difference": -0.52, "mean_absolute_difference_as_percent_of_the_mean_size": 5.5, "mean_absolute_difference_in_changes_between_members_as_percent_of_their_mean_size": 46.3}, "CCSD(T) against ωB97M-V": {"on_each_member's_sign": {"agree": 3, "disagree": 0}, "on_each_pair's_order": {"agree": 3, "disagree": 0}, "mean_difference": -0.283, "mean_absolute_difference_as_percent_of_the_mean_size": 3.0, "mean_absolute_difference_in_changes_between_members_as_percent_of_their_mean_size": 26.2}}}, {"quantity": "the adiabatic ionisation energy, in eV", "methods_and_checks": ["Single points in PySCF, in a triple-zeta basis with diffuse functions (quadruple zeta for CCSD(T)), on ωB97X-D3(BJ) structures, with a shared spin–orbit shift and, unless the value is vertical, zero-point energy. A member may never have been made. Each ion has the lowest form that any start reached. Other isomers weren't searched for, and may lie lower. The check that follows covers only the members that are marked as within it. On 23 measured adiabatic ionisation energies of transition metals' compounds (small oxides, carbonyls, Cp compounds and three monofluorides), ωB97M-V is off by a mean of 0.22 eV (2.9%), which passes the limit of 5% that was set beforehand, as do its trends."], "members": [{"member": "TaClBr4", "note": "TaClBr4⁺ has 1 new Br–Br contact at a bonding distance (2.76 Å). So this value isn't comparable with an intact ion's.", "ωB97M-V": 9.36, "PBE0-D3(BJ)": 9.21, "r²SCAN-D4": 9.2, "B2GP-PLYP-D3(BJ)": 9.3, "CCSD(T)": 9.38}, {"member": "MoClBr4", "note": "ωB97M-V is 0.35 eV from CCSD(T) for this value, so the main value is unsure. The triplet of MoClBr4⁺ lies too close to its singlet to be sure of its spin.", "ωB97M-V": 9.16, "PBE0-D3(BJ)": 8.81, "r²SCAN-D4": 8.53, "B2GP-PLYP-D3(BJ)": 8.44, "CCSD(T)": 8.81}, {"member": "WClBr4", "ωB97M-V": 8.58, "PBE0-D3(BJ)": 8.25, "r²SCAN-D4": 8.04, "B2GP-PLYP-D3(BJ)": 8.03, "CCSD(T)": 8.32}], "agreement": {"margin": 0.05, "all methods": {"on_each_member's_sign": {"agree": 3, "disagree": 0}, "on_each_pair's_order": {"agree": 3, "disagree": 0}}, "PBE0-D3(BJ) against ωB97M-V": {"on_each_member's_sign": {"agree": 3, "disagree": 0}, "on_each_pair's_order": {"agree": 3, "disagree": 0}, "mean_difference": -0.277, "mean_absolute_difference_as_percent_of_the_mean_size": 3.1, "mean_absolute_difference_in_changes_between_members_as_percent_of_their_mean_size": 25.6}, "r²SCAN-D4 against ωB97M-V": {"on_each_member's_sign": {"agree": 3, "disagree": 0}, "on_each_pair's_order": {"agree": 3, "disagree": 0}, "mean_difference": -0.443, "mean_absolute_difference_as_percent_of_the_mean_size": 4.9, "mean_absolute_difference_in_changes_between_members_as_percent_of_their_mean_size": 60.3}, "B2GP-PLYP-D3(BJ) against ωB97M-V": {"on_each_member's_sign": {"agree": 3, "disagree": 0}, "on_each_pair's_order": {"agree": 3, "disagree": 0}, "mean_difference": -0.443, "mean_absolute_difference_as_percent_of_the_mean_size": 4.9, "mean_absolute_difference_in_changes_between_members_as_percent_of_their_mean_size": 84.6}, "CCSD(T) against ωB97M-V": {"on_each_member's_sign": {"agree": 3, "disagree": 0}, "on_each_pair's_order": {"agree": 3, "disagree": 0}, "mean_difference": -0.197, "mean_absolute_difference_as_percent_of_the_mean_size": 2.3, "mean_absolute_difference_in_changes_between_members_as_percent_of_their_mean_size": 47.4}}}, {"quantity": "the adiabatic electron affinity, in eV", "methods_and_checks": ["Single points in PySCF, in a triple-zeta basis with diffuse functions (quadruple zeta for CCSD(T)), on ωB97X-D3(BJ) structures, with a shared spin–orbit shift and, unless the value is vertical, zero-point energy. A member may never have been made. Each ion has the lowest form that any start reached. Other isomers weren't searched for, and may lie lower. The check that follows covers only the members that are marked as within it. On 36 measured adiabatic electron affinities of transition metals' compounds (mostly oxides and carbonyls, with only two halides), ωB97M-V is off by a mean of 0.20 eV (9.8%), which passes the limit of 12% that was set beforehand, as do its trends."], "members": [{"member": "TaClBr4", "ωB97M-V": 2.96, "PBE0-D3(BJ)": 2.69, "r²SCAN-D4": 2.54, "B2GP-PLYP-D3(BJ)": 2.6, "CCSD(T)": 2.8}, {"member": "MoClBr4", "ωB97M-V": 4.44, "PBE0-D3(BJ)": 4.13, "r²SCAN-D4": 3.96, "B2GP-PLYP-D3(BJ)": 3.91, "CCSD(T)": 4.21}, {"member": "WClBr4", "ωB97M-V": 3.71, "PBE0-D3(BJ)": 3.4, "r²SCAN-D4": 3.23, "B2GP-PLYP-D3(BJ)": 3.3, "CCSD(T)": 3.56}], "agreement": {"margin": 0.05, "all methods": {"on_each_member's_sign": {"agree": 3, "disagree": 0}, "on_each_pair's_order": {"agree": 3, "disagree": 0}}, "PBE0-D3(BJ) against ωB97M-V": {"on_each_member's_sign": {"agree": 3, "disagree": 0}, "on_each_pair's_order": {"agree": 3, "disagree": 0}, "mean_difference": -0.297, "mean_absolute_difference_as_percent_of_the_mean_size": 8.0, "mean_absolute_difference_in_changes_between_members_as_percent_of_their_mean_size": 2.7}, "r²SCAN-D4 against ωB97M-V": {"on_each_member's_sign": {"agree": 3, "disagree": 0}, "on_each_pair's_order": {"agree": 3, "disagree": 0}, "mean_difference": -0.46, "mean_absolute_difference_as_percent_of_the_mean_size": 12.4, "mean_absolute_difference_in_changes_between_members_as_percent_of_their_mean_size": 4.1}, "B2GP-PLYP-D3(BJ) against ωB97M-V": {"on_each_member's_sign": {"agree": 3, "disagree": 0}, "on_each_pair's_order": {"agree": 3, "disagree": 0}, "mean_difference": -0.433, "mean_absolute_difference_as_percent_of_the_mean_size": 11.7, "mean_absolute_difference_in_changes_between_members_as_percent_of_their_mean_size": 11.5}, "CCSD(T) against ωB97M-V": {"on_each_member's_sign": {"agree": 3, "disagree": 0}, "on_each_pair's_order": {"agree": 3, "disagree": 0}, "mean_difference": -0.18, "mean_absolute_difference_as_percent_of_the_mean_size": 4.9, "mean_absolute_difference_in_changes_between_members_as_percent_of_their_mean_size": 5.4}}}, {"quantity": "the peak of the total cross section for ionisation by electrons, in Å²", "methods_and_checks": ["The binary-encounter-Bethe (BEB) model, on PySCF's Hartree–Fock orbitals with its threshold moved to DFT's ionisation energy, or on G₀W₀'s levels from ωB97X-D3(BJ). Both have core potentials beyond Ne. On 1 measured peak cross section of a transition metal's compound, BEB on Hartree–Fock's levels is off by 0.30 Å² (2.0%), but that is too few to judge."], "members": [{"member": "TaClBr4", "BEB on Hartree–Fock's levels": 21.7, "BEB on G₀W₀'s levels": 24.9}, {"member": "MoClBr4", "BEB on Hartree–Fock's levels": 22.0, "BEB on G₀W₀'s levels": 25.9}, {"member": "WClBr4", "BEB on Hartree–Fock's levels": 22.0, "BEB on G₀W₀'s levels": 25.8}], "agreement": {"BEB on G₀W₀'s levels against BEB on Hartree–Fock's levels": {"on_each_member's_sign": {"agree": 3, "disagree": 0}, "on_each_pair's_order": {"agree": 2, "disagree": 0, "too_close_to_tell": 1}, "mean_difference": 3.63, "mean_absolute_difference_as_percent_of_the_mean_size": 16.6, "mean_absolute_difference_in_changes_between_members_as_percent_of_their_mean_size": 233.3}}}, {"quantity": "the mean static electronic polarisability, in Å³", "methods_and_checks": ["ωB97M-V without its VV10 term, in PySCF, with all electrons in x2c-TZVPPall and diffuse functions. The polarisability is the electronic part alone, from the dipole in small static fields. The check that follows covers only the members that are marked as within it. On 16 measured polarisabilities (of hydrides, halides, three metallocenes and OsO4), ωB97M-V is off by a mean of 0.31 Å³ (3.6%), which passes the limit of 6% that was set beforehand, as do its trends."], "members": [{"member": "TaClBr4", "ωB97M-V": 21.9}, {"member": "MoClBr4", "ωB97M-V": 22.8}, {"member": "WClBr4", "ωB97M-V": 22.9}]}]}